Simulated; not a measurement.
{"material": "Ga in Ru", "family": "solutes and basal stacking faults in ruthenium and titanium", "design": {"metal": "Ru", "solute": "Ga"}, "subject": "A solute's effect on the basal stacking fault I₂ of an hcp metal", "method": "The DFT code: r²SCAN with PAW at 420 eV and Gaussian smearing of 0.2 eV, extrapolated to none. Periodic stacks of six basal layers of four atoms, with and without the intrinsic fault I₂, have their atoms relaxed in a fixed cell, on a mesh of 17×17×6 k-points in Ru and 15×15×6 in Ti. A solute's volume comes from the stress in a crystal of 96 atoms, which the learned potential PET-OMat (for Ru) or PET-MAD (for Ti) relaxes first. V, Cr, Mn, Fe and Co are given a starting spin. If that potential finds that a rattle lowers any stack with the solute, all four start from its rattled minima, on a coarser mesh.", "check_against_measurements": {"summary": "No measured slope was found for any hcp metal, so the checks are on others. Five solutes' slopes in Cu and Ag were off by 60% of their size, and the ratio between two pure fcc metals' faults by about 30%. A sixth slope, of Mg in Al (Kritzinger 1967), whose measured change is within its own error, was missed by 36 mJ/m² for each at.%. The one hcp metal with a measured fault, Co, came out with the wrong sign (−75 mJ/m², against 27, Korner 1983), and so isn't offered.", "properties": {"slope of the stacking-fault energy": {"bar": "unchecked", "least_change_taken_as_resolved": "20 mJ/m² per at.%"}}}, "limits": "All is at 0 K. The solute takes the place of a metal atom and lies at random, so it doesn't gather at the fault, and whether it would dissolve or precipitate isn't tested. Each solute has six images of itself two bond lengths away in its layer, with their spins parallel, and the slope is that between 0 and 4.2 at.%. A solute with spin starts from one state in each cell, and no lower one is sought.", "values": [{"property": "volume that one dissolved atom adds", "value": 0.881, "unit": "Å³"}, {"property": "stacking-fault energy of the pure metal", "value": 702.062, "unit": "mJ/m²"}, {"property": "slope of the stacking-fault energy", "value": -36.799, "unit": "mJ/m² per at.%"}], "report": "Ru is hcp here, with a = 2.704 Å, c = 4.262 Å and a bulk modulus of 339 GPa.\nIn the grain, Ga (in place of one Ru, 12 neighbours at 2.67–2.73 Å and the next at 3.78) changes the volume by +0.88 Å³, or +7% of one Ru atom's. The learned potential PET-OMat relaxed that cell, and r²SCAN relaxed it further.\nAt 0 K, the intrinsic stacking fault of pure Ru costs 702.1 mJ/m². With Ga as a quarter of the first, second or third layer from the fault, it costs 462.4, 515.6 or 668.2. Their mean, 548.7, stands for a random solution of 4.2 at.%, at that solution's own volume, so each at.% changes the fault's energy by -36.80 mJ/m².", "cells": [{"cell": "clean grain", "k_mesh": [5, 5, 5], "energy_eV": -565507.420461315, "stress_GPa": [[-0.1759, 0.0, -0.0], [0.0, -0.1759, -0.0], [-0.0, -0.0, -0.1115]], "total_site_moment_bohr_magnetons": 0.0, "start_made_by": "the ideal lattice", "start_angstrom": {"symbols": ["Ru", "Ru", "Ru", "Ru", "Ru", "Ru", "Ru", "Ru", "Ru", "Ru", "Ru", "Ru", "Ru", "Ru", "Ru", "Ru", "Ru", "Ru", "Ru", "Ru", "Ru", "Ru", "Ru", "Ru", "Ru", "Ru", "Ru", "Ru", "Ru", "Ru", "Ru", "Ru", "Ru", "Ru", "Ru", "Ru", "Ru", "Ru", "Ru", "Ru", "Ru", "Ru", "Ru", "Ru", "Ru", "Ru", "Ru", "Ru", "Ru", "Ru", "Ru", "Ru", "Ru", "Ru", "Ru", "Ru", "Ru", "Ru", "Ru", "Ru", "Ru", "Ru", "Ru", "Ru", "Ru", "Ru", "Ru", "Ru", "Ru", "Ru", "Ru", "Ru", "Ru", "Ru", "Ru", "Ru", "Ru", "Ru", "Ru", "Ru", "Ru", "Ru", "Ru", "Ru", "Ru", "Ru", "Ru", "Ru", "Ru", "Ru", "Ru", "Ru", "Ru", "Ru", "Ru", "Ru"], "cell": [[10.8148, 0.0, 0.0], [-5.4074, 9.365892, 0.0], [0.0, 0.0, 12.7848]], "positions": [[0.0, 0.0, 0.0], [0.0, 1.560982, 2.1308], [0.0, 0.0, 4.2616], [0.0, 1.560982, 6.3924], [0.0, 0.0, 8.5232], [0.0, 1.560982, 10.654], [-1.35185, 2.341473, 0.0], [-1.35185, 3.902455, 2.1308], [-1.35185, 2.341473, 4.2616], [-1.35185, 3.902455, 6.3924], [-1.35185, 2.341473, 8.5232], [-1.35185, 3.902455, 10.654], [-2.7037, 4.682946, 0.0], [-2.7037, 6.243928, 2.1308], [-2.7037, 4.682946, 4.2616], [-2.7037, 6.243928, 6.3924], [-2.7037, 4.682946, 8.5232], [-2.7037, 6.243928, 10.654], [-4.05555, 7.024419, 0.0], [-4.05555, 8.585401, 2.1308], [-4.05555, 7.024419, 4.2616], [-4.05555, 8.585401, 6.3924], [-4.05555, 7.024419, 8.5232], [-4.05555, 8.585401, 10.654], [2.7037, 0.0, 0.0], [2.7037, 1.560982, 2.1308], [2.7037, 0.0, 4.2616], [2.7037, 1.560982, 6.3924], [2.7037, 0.0, 8.5232], [2.7037, 1.560982, 10.654], [1.35185, 2.341473, 0.0], [1.35185, 3.902455, 2.1308], [1.35185, 2.341473, 4.2616], [1.35185, 3.902455, 6.3924], [1.35185, 2.341473, 8.5232], [1.35185, 3.902455, 10.654], [0.0, 4.682946, 0.0], [0.0, 6.243928, 2.1308], [0.0, 4.682946, 4.2616], [0.0, 6.243928, 6.3924], [0.0, 4.682946, 8.5232], [0.0, 6.243928, 10.654], [-1.35185, 7.024419, 0.0], [-1.35185, 8.585401, 2.1308], [-1.35185, 7.024419, 4.2616], [-1.35185, 8.585401, 6.3924], [-1.35185, 7.024419, 8.5232], [-1.35185, 8.585401, 10.654], [5.4074, 0.0, 0.0], [5.4074, 1.560982, 2.1308], [5.4074, 0.0, 4.2616], [5.4074, 1.560982, 6.3924], [5.4074, 0.0, 8.5232], [5.4074, 1.560982, 10.654], [4.05555, 2.341473, 0.0], [4.05555, 3.902455, 2.1308], [4.05555, 2.341473, 4.2616], [4.05555, 3.902455, 6.3924], [4.05555, 2.341473, 8.5232], [4.05555, 3.902455, 10.654], [2.7037, 4.682946, 0.0], [2.7037, 6.243928, 2.1308], [2.7037, 4.682946, 4.2616], [2.7037, 6.243928, 6.3924], [2.7037, 4.682946, 8.5232], [2.7037, 6.243928, 10.654], [1.35185, 7.024419, 0.0], [1.35185, 8.585401, 2.1308], [1.35185, 7.024419, 4.2616], [1.35185, 8.585401, 6.3924], [1.35185, 7.024419, 8.5232], [1.35185, 8.585401, 10.654], [8.1111, 0.0, 0.0], [8.1111, 1.560982, 2.1308], [8.1111, 0.0, 4.2616], [8.1111, 1.560982, 6.3924], [8.1111, 0.0, 8.5232], [8.1111, 1.560982, 10.654], [6.75925, 2.341473, 0.0], [6.75925, 3.902455, 2.1308], [6.75925, 2.341473, 4.2616], [6.75925, 3.902455, 6.3924], [6.75925, 2.341473, 8.5232], [6.75925, 3.902455, 10.654], [5.4074, 4.682946, 0.0], [5.4074, 6.243928, 2.1308], [5.4074, 4.682946, 4.2616], [5.4074, 6.243928, 6.3924], [5.4074, 4.682946, 8.5232], [5.4074, 6.243928, 10.654], [4.05555, 7.024419, 0.0], [4.05555, 8.585401, 2.1308], [4.05555, 7.024419, 4.2616], [4.05555, 8.585401, 6.3924], [4.05555, 7.024419, 8.5232], [4.05555, 8.585401, 10.654]]}, "relaxed_by_dft_angstrom": {"symbols": ["Ru", "Ru", "Ru", "Ru", "Ru", "Ru", "Ru", "Ru", "Ru", "Ru", "Ru", "Ru", "Ru", "Ru", "Ru", "Ru", "Ru", "Ru", "Ru", "Ru", "Ru", "Ru", "Ru", "Ru", "Ru", "Ru", "Ru", "Ru", "Ru", "Ru", "Ru", "Ru", "Ru", "Ru", "Ru", "Ru", "Ru", "Ru", "Ru", "Ru", "Ru", "Ru", "Ru", "Ru", "Ru", "Ru", "Ru", "Ru", "Ru", "Ru", "Ru", "Ru", "Ru", "Ru", "Ru", "Ru", "Ru", "Ru", "Ru", "Ru", "Ru", "Ru", "Ru", "Ru", "Ru", "Ru", "Ru", "Ru", "Ru", "Ru", "Ru", "Ru", "Ru", "Ru", "Ru", "Ru", "Ru", "Ru", "Ru", "Ru", "Ru", "Ru", "Ru", "Ru", "Ru", "Ru", "Ru", "Ru", "Ru", "Ru", "Ru", "Ru", "Ru", "Ru", "Ru", "Ru"], "cell": [[10.8148, 0.0, 0.0], [-5.4074, 9.365892, 0.0], [0.0, 0.0, 12.7848]], "positions": [[-0.0, -0.0, -0.0], [0.0, 1.560982, 2.1308], [-0.0, -0.0, 4.2616], [0.0, 1.560982, 6.3924], [-0.0, -0.0, 8.5232], [0.0, 1.560982, 10.654], [-1.35185, 2.341473, -0.0], [-1.35185, 3.902455, 2.1308], [-1.35185, 2.341473, 4.2616], [-1.35185, 3.902455, 6.3924], [-1.35185, 2.341473, 8.5232], [-1.35185, 3.902455, 10.654], [-2.7037, 4.682946, -0.0], [-2.7037, 6.243928, 2.1308], [-2.7037, 4.682946, 4.2616], [-2.7037, 6.243928, 6.3924], [-2.7037, 4.682946, 8.5232], [-2.7037, 6.243928, 10.654], [-4.05555, 7.024419, -0.0], [-4.05555, 8.585401, 2.1308], [-4.05555, 7.024419, 4.2616], [-4.05555, 8.585401, 6.3924], [-4.05555, 7.024419, 8.5232], [-4.05555, 8.585401, 10.654], [2.7037, -0.0, -0.0], [2.7037, 1.560982, 2.1308], [2.7037, -0.0, 4.2616], [2.7037, 1.560982, 6.3924], [2.7037, -0.0, 8.5232], [2.7037, 1.560982, 10.654], [1.35185, 2.341473, -0.0], [1.35185, 3.902455, 2.1308], [1.35185, 2.341473, 4.2616], [1.35185, 3.902455, 6.3924], [1.35185, 2.341473, 8.5232], [1.35185, 3.902455, 10.654], [-0.0, 4.682946, -0.0], [0.0, 6.243928, 2.1308], [-0.0, 4.682946, 4.2616], [0.0, 6.243928, 6.3924], [-0.0, 4.682946, 8.5232], [0.0, 6.243928, 10.654], [-1.35185, 7.024419, -0.0], [-1.35185, 8.585401, 2.1308], [-1.35185, 7.024419, 4.2616], [-1.35185, 8.585401, 6.3924], [-1.35185, 7.024419, 8.5232], [-1.35185, 8.585401, 10.654], [5.4074, -0.0, -0.0], [5.4074, 1.560982, 2.1308], [5.4074, -0.0, 4.2616], [5.4074, 1.560982, 6.3924], [5.4074, -0.0, 8.5232], [5.4074, 1.560982, 10.654], [4.05555, 2.341473, -0.0], [4.05555, 3.902455, 2.1308], [4.05555, 2.341473, 4.2616], [4.05555, 3.902455, 6.3924], [4.05555, 2.341473, 8.5232], [4.05555, 3.902455, 10.654], [2.7037, 4.682946, -0.0], [2.7037, 6.243928, 2.1308], [2.7037, 4.682946, 4.2616], [2.7037, 6.243928, 6.3924], [2.7037, 4.682946, 8.5232], [2.7037, 6.243928, 10.654], [1.35185, 7.024419, -0.0], [1.35185, 8.585401, 2.1308], [1.35185, 7.024419, 4.2616], [1.35185, 8.585401, 6.3924], [1.35185, 7.024419, 8.5232], [1.35185, 8.585401, 10.654], [8.1111, -0.0, -0.0], [8.1111, 1.560982, 2.1308], [8.1111, -0.0, 4.2616], [8.1111, 1.560982, 6.3924], [8.1111, -0.0, 8.5232], [8.1111, 1.560982, 10.654], [6.75925, 2.341473, -0.0], [6.75925, 3.902455, 2.1308], [6.75925, 2.341473, 4.2616], [6.75925, 3.902455, 6.3924], [6.75925, 2.341473, 8.5232], [6.75925, 3.902455, 10.654], [5.4074, 4.682946, -0.0], [5.4074, 6.243928, 2.1308], [5.4074, 4.682946, 4.2616], [5.4074, 6.243928, 6.3924], [5.4074, 4.682946, 8.5232], [5.4074, 6.243928, 10.654], [4.05555, 7.024419, -0.0], [4.05555, 8.585401, 2.1308], [4.05555, 7.024419, 4.2616], [4.05555, 8.585401, 6.3924], [4.05555, 7.024419, 8.5232], [4.05555, 8.585401, 10.654]]}}, {"cell": "grain with one Ga", "site": "in place of one Ru, 12 neighbours at 2.67–2.73 Å and the next at 3.78", "energy_from_the_grain_eV": 0.0, "k_mesh": [5, 5, 5], "energy_eV": -563407.0635808216, "stress_GPa": [[-0.2901, -0.0, -0.0], [-0.0, -0.2901, -0.0], [-0.0, -0.0, -0.5745]], "total_site_moment_bohr_magnetons": 0.0, "start_made_by": "relaxation in the learned potential PET-OMat", "start_angstrom": {"symbols": ["Ga", "Ru", "Ru", "Ru", "Ru", "Ru", "Ru", "Ru", "Ru", "Ru", "Ru", "Ru", "Ru", "Ru", "Ru", "Ru", "Ru", "Ru", "Ru", "Ru", "Ru", "Ru", "Ru", "Ru", "Ru", "Ru", "Ru", "Ru", "Ru", "Ru", "Ru", "Ru", "Ru", "Ru", "Ru", "Ru", "Ru", "Ru", "Ru", "Ru", "Ru", "Ru", "Ru", "Ru", "Ru", "Ru", "Ru", "Ru", "Ru", "Ru", "Ru", "Ru", "Ru", "Ru", "Ru", "Ru", "Ru", "Ru", "Ru", "Ru", "Ru", "Ru", "Ru", "Ru", "Ru", "Ru", "Ru", "Ru", "Ru", "Ru", "Ru", "Ru", "Ru", "Ru", "Ru", "Ru", "Ru", "Ru", "Ru", "Ru", "Ru", "Ru", "Ru", "Ru", "Ru", "Ru", "Ru", "Ru", "Ru", "Ru", "Ru", "Ru", "Ru", "Ru", "Ru", "Ru"], "cell": [[10.8148, 0.0, 0.0], [-5.4074, 9.365892, 0.0], [0.0, 0.0, 12.7848]], "positions": [[0.000944, 0.003896, 0.004883], [0.000944, 1.570255, 2.165021], [0.000944, 0.003896, 4.256952], [0.000944, 1.562329, 6.397283], [0.000944, 0.003896, 8.537614], [0.000944, 1.570255, 10.629545], [-1.373128, 2.363056, 0.004883], [-1.350877, 3.907855, 2.13981], [-1.353487, 2.347602, 4.272151], [-1.351005, 3.908417, 6.397283], [-1.353487, 2.347602, 8.522415], [-1.350877, 3.907855, 10.654756], [-2.698394, 4.689361, 0.004883], [-2.70144, 6.247098, 2.13981], [-2.702779, 4.686829, 4.266969], [-2.701017, 6.246706, 6.397283], [-2.702779, 4.686829, 8.527597], [-2.70144, 6.247098, 10.654756], [-4.0504, 7.000227, 0.004883], [-4.04995, 8.586609, 2.165021], [-4.053963, 7.024964, 4.272151], [-4.056814, 8.590572, 6.397283], [-4.053963, 7.024964, 8.522415], [-4.04995, 8.586609, 10.629545], [2.731072, 0.014298, 0.004883], [2.702464, 1.56362, 2.136418], [2.707868, 0.005015, 4.272151], [2.703716, 1.564342, 6.397283], [2.707868, 0.005015, 8.522415], [2.702464, 1.56362, 10.658149], [1.375016, 2.363056, 0.004883], [1.352765, 3.907855, 2.13981], [1.355375, 2.347602, 4.272151], [1.352893, 3.908417, 6.397283], [1.355375, 2.347602, 8.522415], [1.352765, 3.907855, 10.654756], [0.000944, 4.684915, 0.004883], [0.000944, 6.247824, 2.135104], [0.000944, 4.688334, 4.266202], [0.000944, 6.247824, 6.397283], [0.000944, 4.688334, 8.528364], [0.000944, 6.247824, 10.659462], [-1.352575, 7.029279, 0.004883], [-1.349619, 8.588521, 2.13981], [-1.349614, 7.02757, 4.266202], [-1.349068, 8.58835, 6.397283], [-1.349614, 7.02757, 8.528364], [-1.349619, 8.588521, 10.654756], [5.408344, -0.00114, 0.004883], [5.408344, 1.565433, 2.13752], [5.408344, 0.003923, 4.266969], [5.408344, 1.565317, 6.397283], [5.408344, 0.003923, 8.527597], [5.408344, 1.565433, 10.657046], [4.054954, 2.34448, 0.004883], [4.056974, 3.906074, 2.13752], [4.055082, 2.344554, 4.266223], [4.056874, 3.906132, 6.397283], [4.055082, 2.344554, 8.528343], [4.056974, 3.906074, 10.657046], [2.700282, 4.689361, 0.004883], [2.703328, 6.247098, 2.13981], [2.704667, 4.686829, 4.266969], [2.702905, 6.246706, 6.397283], [2.704667, 4.686829, 8.527597], [2.703328, 6.247098, 10.654756], [1.354464, 7.029279, 0.004883], [1.351507, 8.588521, 2.13981], [1.351502, 7.02757, 4.266202], [1.350956, 8.58835, 6.397283], [1.351502, 7.02757, 8.528364], [1.351507, 8.588521, 10.654756], [8.085616, 0.014298, 0.004883], [8.114224, 1.56362, 2.136418], [8.10882, 0.005015, 4.272151], [8.112972, 1.564342, 6.397283], [8.10882, 0.005015, 8.522415], [8.114224, 1.56362, 10.658149], [6.761734, 2.34448, 0.004883], [6.759714, 3.906074, 2.13752], [6.761606, 2.344554, 4.266223], [6.759814, 3.906132, 6.397283], [6.761606, 2.344554, 8.528343], [6.759714, 3.906074, 10.657046], [5.408344, 4.688621, 0.004883], [5.408344, 6.250341, 2.136418], [5.408344, 4.688473, 4.266223], [5.408344, 6.248897, 6.397283], [5.408344, 4.688473, 8.528343], [5.408344, 6.250341, 10.658149], [4.052288, 7.000227, 0.004883], [4.051838, 8.586609, 2.165021], [4.055851, 7.024964, 4.272151], [4.058702, 8.590572, 6.397283], [4.055851, 7.024964, 8.522415], [4.051838, 8.586609, 10.629545]]}, "relaxed_by_dft_angstrom": {"symbols": ["Ga", "Ru", "Ru", "Ru", "Ru", "Ru", "Ru", "Ru", "Ru", "Ru", "Ru", "Ru", "Ru", "Ru", "Ru", "Ru", "Ru", "Ru", "Ru", "Ru", "Ru", "Ru", "Ru", "Ru", "Ru", "Ru", "Ru", "Ru", "Ru", "Ru", "Ru", "Ru", "Ru", "Ru", "Ru", "Ru", "Ru", "Ru", "Ru", "Ru", "Ru", "Ru", "Ru", "Ru", "Ru", "Ru", "Ru", "Ru", "Ru", "Ru", "Ru", "Ru", "Ru", "Ru", "Ru", "Ru", "Ru", "Ru", "Ru", "Ru", "Ru", "Ru", "Ru", "Ru", "Ru", "Ru", "Ru", "Ru", "Ru", "Ru", "Ru", "Ru", "Ru", "Ru", "Ru", "Ru", "Ru", "Ru", "Ru", "Ru", "Ru", "Ru", "Ru", "Ru", "Ru", "Ru", "Ru", "Ru", "Ru", "Ru", "Ru", "Ru", "Ru", "Ru", "Ru", "Ru"], "cell": [[10.8148, 0.0, 0.0], [-5.4074, 9.365892, 0.0], [0.0, 0.0, 12.7848]], "positions": [[0.000944, 0.003896, 0.004883], [0.000944, 1.569414, 2.166075], [0.000944, 0.003896, 4.260273], [0.000944, 1.563427, 6.397283], [0.000944, 0.003896, 8.534293], [0.000944, 1.569414, 10.628491], [-1.370237, 2.361504, 0.004883], [-1.352558, 3.907036, 2.138841], [-1.354258, 2.348712, 4.270102], [-1.352327, 3.907528, 6.397283], [-1.354258, 2.348712, 8.524464], [-1.352558, 3.907036, 10.655725], [-2.699996, 4.688436, 0.004883], [-2.702989, 6.246051, 2.138841], [-2.703352, 4.686499, 4.268858], [-2.702447, 6.246005, 6.397283], [-2.703352, 4.686499, 8.525709], [-2.702989, 6.246051, 10.655725], [-4.050299, 7.003507, 0.004883], [-4.050678, 8.58703, 2.166075], [-4.053387, 7.023741, 4.270102], [-4.055863, 8.590023, 6.397283], [-4.053387, 7.023741, 8.524464], [-4.050678, 8.58703, 10.628491], [2.728282, 0.01257, 0.004883], [2.70461, 1.564859, 2.134673], [2.709215, 0.005128, 4.270102], [2.703332, 1.564121, 6.397283], [2.709215, 0.005128, 8.524464], [2.70461, 1.564859, 10.659893], [1.372125, 2.361504, 0.004883], [1.354446, 3.907036, 2.138841], [1.356146, 2.348712, 4.270102], [1.354215, 3.907528, 6.397283], [1.356146, 2.348712, 8.524464], [1.354446, 3.907036, 10.655725], [0.000944, 4.682282, 0.004883], [0.000944, 6.247824, 2.135586], [0.000944, 4.68694, 4.264416], [0.000944, 6.247824, 6.397283], [0.000944, 4.68694, 8.53015], [0.000944, 6.247824, 10.65898], [-1.354855, 7.030596, 0.004883], [-1.349487, 8.590386, 2.138841], [-1.350821, 7.028266, 4.264416], [-1.349176, 8.589939, 6.397283], [-1.350821, 7.028266, 8.53015], [-1.349487, 8.590386, 10.655725], [5.408344, 0.00071, 0.004883], [5.408344, 1.564527, 2.13817], [5.408344, 0.004584, 4.268858], [5.408344, 1.565499, 6.397283], [5.408344, 0.004584, 8.525709], [5.408344, 1.564527, 10.656397], [4.052562, 2.343099, 0.004883], [4.05619, 3.906527, 2.13817], [4.053472, 2.343625, 4.264649], [4.057032, 3.906041, 6.397283], [4.053472, 2.343625, 8.529917], [4.05619, 3.906527, 10.656397], [2.701884, 4.688436, 0.004883], [2.704877, 6.246051, 2.138841], [2.70524, 4.686499, 4.268858], [2.704335, 6.246005, 6.397283], [2.70524, 4.686499, 8.525709], [2.704877, 6.246051, 10.655725], [1.356743, 7.030596, 0.004883], [1.351375, 8.590386, 2.138841], [1.352709, 7.028266, 4.264416], [1.351064, 8.589939, 6.397283], [1.352709, 7.028266, 8.53015], [1.351375, 8.590386, 10.655725], [8.088406, 0.01257, 0.004883], [8.112078, 1.564859, 2.134673], [8.107473, 0.005128, 4.270102], [8.113356, 1.564121, 6.397283], [8.107473, 0.005128, 8.524464], [8.112078, 1.564859, 10.659893], [6.764126, 2.343099, 0.004883], [6.760498, 3.906527, 2.13817], [6.763216, 2.343625, 4.264649], [6.759656, 3.906041, 6.397283], [6.763216, 2.343625, 8.529917], [6.760498, 3.906527, 10.656397], [5.408344, 4.691382, 0.004883], [5.408344, 6.247864, 2.134673], [5.408344, 4.690332, 4.264649], [5.408344, 6.24934, 6.397283], [5.408344, 4.690332, 8.529917], [5.408344, 6.247864, 10.659893], [4.052187, 7.003507, 0.004883], [4.052566, 8.58703, 2.166075], [4.055275, 7.023741, 4.270102], [4.057751, 8.590023, 6.397283], [4.055275, 7.023741, 8.524464], [4.052566, 8.58703, 10.628491]]}}, {"cell": "close-packed stack, pure, with no fault", "k_mesh": [17, 17, 6], "energy_eV": -141376.86864928063, "stress_GPa": [[-0.0061, -0.0, -0.0], [-0.0, -0.0061, 0.0], [-0.0, 0.0, -0.0593]], "total_site_moment_bohr_magnetons": 0.0, "start_made_by": "the ideal lattice", "start_angstrom": {"symbols": ["Ru", "Ru", "Ru", "Ru", "Ru", "Ru", "Ru", "Ru", "Ru", "Ru", "Ru", "Ru", "Ru", "Ru", "Ru", "Ru", "Ru", "Ru", "Ru", "Ru", "Ru", "Ru", "Ru", "Ru"], "cell": [[5.408, 0.0, 0.0], [2.704, 4.683465, 0.0], [0.0, 0.0, 12.786]], "positions": [[0.0, 0.0, 0.0], [6.76, 3.902888, 2.131], [1.352, 2.341733, 0.0], [5.408, 1.561155, 2.131], [2.704, 0.0, 0.0], [4.056, 3.902888, 2.131], [4.056, 2.341733, 0.0], [2.704, 1.561155, 2.131], [0.0, 0.0, 4.262], [6.76, 3.902888, 6.393], [1.352, 2.341733, 4.262], [5.408, 1.561155, 6.393], [2.704, 0.0, 4.262], [4.056, 3.902888, 6.393], [4.056, 2.341733, 4.262], [2.704, 1.561155, 6.393], [0.0, 0.0, 8.524], [6.76, 3.902888, 10.655], [1.352, 2.341733, 8.524], [5.408, 1.561155, 10.655], [2.704, 0.0, 8.524], [4.056, 3.902888, 10.655], [4.056, 2.341733, 8.524], [2.704, 1.561155, 10.655]]}, "relaxed_by_dft_angstrom": {"symbols": ["Ru", "Ru", "Ru", "Ru", "Ru", "Ru", "Ru", "Ru", "Ru", "Ru", "Ru", "Ru", "Ru", "Ru", "Ru", "Ru", "Ru", "Ru", "Ru", "Ru", "Ru", "Ru", "Ru", "Ru"], "cell": [[5.408, 0.0, 0.0], [2.704, 4.683465, 0.0], [0.0, 0.0, 12.786]], "positions": [[-0.0, 0.0, -0.0], [6.76, 3.902888, 2.131], [1.352, 2.341733, -0.0], [5.408, 1.561155, 2.131], [2.704, 0.0, -0.0], [4.056, 3.902888, 2.131], [4.056, 2.341733, -0.0], [2.704, 1.561155, 2.131], [-0.0, 0.0, 4.262], [6.76, 3.902888, 6.393], [1.352, 2.341733, 4.262], [5.408, 1.561155, 6.393], [2.704, 0.0, 4.262], [4.056, 3.902888, 6.393], [4.056, 2.341733, 4.262], [2.704, 1.561155, 6.393], [-0.0, 0.0, 8.524], [6.76, 3.902888, 10.655], [1.352, 2.341733, 8.524], [5.408, 1.561155, 10.655], [2.704, 0.0, 8.524], [4.056, 3.902888, 10.655], [4.056, 2.341733, 8.524], [2.704, 1.561155, 10.655]]}}, {"cell": "close-packed stack, pure, with a fault", "k_mesh": [17, 17, 6], "energy_eV": -141375.7587891387, "stress_GPa": [[0.8181, -0.0008, 0.0001], [-0.0008, 0.8171, -0.0001], [0.0001, -0.0001, -4.6224]], "total_site_moment_bohr_magnetons": 0.0, "start_made_by": "the ideal lattice", "start_angstrom": {"symbols": ["Ru", "Ru", "Ru", "Ru", "Ru", "Ru", "Ru", "Ru", "Ru", "Ru", "Ru", "Ru", "Ru", "Ru", "Ru", "Ru", "Ru", "Ru", "Ru", "Ru", "Ru", "Ru", "Ru", "Ru"], "cell": [[5.408, 0.0, 0.0], [2.704, 4.683465, 0.0], [-1.352, 0.780578, 12.786]], "positions": [[0.0, 0.0, 0.0], [6.76, 3.902888, 2.131], [1.352, 2.341733, 0.0], [5.408, 1.561155, 2.131], [2.704, 0.0, 0.0], [4.056, 3.902888, 2.131], [4.056, 2.341733, 0.0], [2.704, 1.561155, 2.131], [2.704, 4.683465, 4.262], [1.352, 3.902888, 6.393], [1.352, 2.341733, 4.262], [0.0, 1.561155, 6.393], [5.408, 4.683465, 4.262], [4.056, 3.902888, 6.393], [4.056, 2.341733, 4.262], [2.704, 1.561155, 6.393], [2.704, 4.683465, 8.524], [1.352, 3.902888, 10.655], [1.352, 2.341733, 8.524], [0.0, 1.561155, 10.655], [5.408, 4.683465, 8.524], [4.056, 3.902888, 10.655], [4.056, 2.341733, 8.524], [2.704, 1.561155, 10.655]]}, "relaxed_by_dft_angstrom": {"symbols": ["Ru", "Ru", "Ru", "Ru", "Ru", "Ru", "Ru", "Ru", "Ru", "Ru", "Ru", "Ru", "Ru", "Ru", "Ru", "Ru", "Ru", "Ru", "Ru", "Ru", "Ru", "Ru", "Ru", "Ru"], "cell": [[5.408, 0.0, 0.0], [2.704, 4.683465, 0.0], [-1.352, 0.780578, 12.786]], "positions": [[3.4e-05, -2e-05, 0.042559], [6.760016, 3.902878, 2.158645], [1.352034, 2.341713, 0.042559], [5.408016, 1.561146, 2.158645], [2.704034, -2e-05, 0.042559], [4.056016, 3.902878, 2.158645], [4.056034, 2.341713, 0.042559], [2.704016, 1.561146, 2.158645], [2.704011, 4.683459, 4.260442], [1.351989, 3.902894, 6.394558], [1.352011, 2.341726, 4.260442], [-1.1e-05, 1.561162, 6.394558], [5.408011, 4.683459, 4.260442], [4.055989, 3.902894, 6.394558], [4.056011, 2.341726, 4.260442], [2.703989, 1.561162, 6.394558], [2.703984, 4.683475, 8.496355], [1.351966, 3.902908, 10.612441], [1.351984, 2.341742, 8.496355], [-3.4e-05, 1.561175, 10.612441], [5.407984, 4.683475, 8.496355], [4.055966, 3.902908, 10.612441], [4.055984, 2.341742, 8.496355], [2.703966, 1.561175, 10.612441]]}}, {"cell": "close-packed stack, one Ga, with no fault", "k_mesh": [17, 17, 6], "energy_eV": -139276.21630600846, "stress_GPa": [[-0.0085, -0.0, -0.0], [-0.0, -0.0085, -0.0], [-0.0, -0.0, -0.815]], "total_site_moment_bohr_magnetons": 0.0, "start_made_by": "the ideal lattice", "start_angstrom": {"symbols": ["Ga", "Ru", "Ru", "Ru", "Ru", "Ru", "Ru", "Ru", "Ru", "Ru", "Ru", "Ru", "Ru", "Ru", "Ru", "Ru", "Ru", "Ru", "Ru", "Ru", "Ru", "Ru", "Ru", "Ru"], "cell": [[5.412, 0.0, 0.0], [2.706, 4.686929, 0.0], [0.0, 0.0, 12.795]], "positions": [[0.0, 0.0, 0.0], [6.765, 3.905775, 2.1325], [1.353, 2.343465, 0.0], [5.412, 1.56231, 2.1325], [2.706, 0.0, 0.0], [4.059, 3.905775, 2.1325], [4.059, 2.343465, 0.0], [2.706, 1.56231, 2.1325], [0.0, 0.0, 4.265], [6.765, 3.905775, 6.3975], [1.353, 2.343465, 4.265], [5.412, 1.56231, 6.3975], [2.706, 0.0, 4.265], [4.059, 3.905775, 6.3975], [4.059, 2.343465, 4.265], [2.706, 1.56231, 6.3975], [0.0, 0.0, 8.53], [6.765, 3.905775, 10.6625], [1.353, 2.343465, 8.53], [5.412, 1.56231, 10.6625], [2.706, 0.0, 8.53], [4.059, 3.905775, 10.6625], [4.059, 2.343465, 8.53], [2.706, 1.56231, 10.6625]]}, "relaxed_by_dft_angstrom": {"symbols": ["Ga", "Ru", "Ru", "Ru", "Ru", "Ru", "Ru", "Ru", "Ru", "Ru", "Ru", "Ru", "Ru", "Ru", "Ru", "Ru", "Ru", "Ru", "Ru", "Ru", "Ru", "Ru", "Ru", "Ru"], "cell": [[5.412, 0.0, 0.0], [2.706, 4.686929, 0.0], [0.0, 0.0, 12.795]], "positions": [[-0.0, 0.0, -0.0], [6.765589, 3.906115, 2.163194], [1.367974, 2.33482, -0.0], [5.412, 1.561629, 2.163194], [2.706, 0.017291, -0.0], [4.058411, 3.906115, 2.163194], [4.044026, 2.33482, -0.0], [2.706, 1.56231, 2.119934], [-0.0, 0.0, 4.266364], [6.769464, 3.908352, 6.3975], [1.359354, 2.339796, 4.26849], [5.412, 1.557156, 6.3975], [2.706, 0.007337, 4.26849], [4.054536, 3.908352, 6.3975], [4.052646, 2.339796, 4.26849], [2.706, 1.56231, 6.3975], [-0.0, 0.0, 8.528636], [6.765589, 3.906115, 10.631806], [1.359354, 2.339796, 8.52651], [5.412, 1.561629, 10.631806], [2.706, 0.007337, 8.52651], [4.058411, 3.906115, 10.631806], [4.052646, 2.339796, 8.52651], [2.706, 1.56231, 10.675066]]}}, {"cell": "close-packed stack, one Ga in layer 1 from a fault", "k_mesh": [17, 17, 6], "energy_eV": -139275.4842549449, "stress_GPa": [[0.3958, 0.019, 0.0247], [0.019, 0.4176, -0.0143], [0.0247, -0.0143, -4.6888]], "total_site_moment_bohr_magnetons": 0.0, "start_made_by": "the ideal lattice", "start_angstrom": {"symbols": ["Ga", "Ru", "Ru", "Ru", "Ru", "Ru", "Ru", "Ru", "Ru", "Ru", "Ru", "Ru", "Ru", "Ru", "Ru", "Ru", "Ru", "Ru", "Ru", "Ru", "Ru", "Ru", "Ru", "Ru"], "cell": [[5.412, 0.0, 0.0], [2.706, 4.686929, 0.0], [-1.353, 0.781155, 12.795]], "positions": [[0.0, 0.0, 0.0], [6.765, 3.905775, 2.1325], [1.353, 2.343465, 0.0], [5.412, 1.56231, 2.1325], [2.706, 0.0, 0.0], [4.059, 3.905775, 2.1325], [4.059, 2.343465, 0.0], [2.706, 1.56231, 2.1325], [2.706, 4.686929, 4.265], [1.353, 3.905775, 6.3975], [1.353, 2.343465, 4.265], [-0.0, 1.56231, 6.3975], [5.412, 4.686929, 4.265], [4.059, 3.905775, 6.3975], [4.059, 2.343465, 4.265], [2.706, 1.56231, 6.3975], [2.706, 4.686929, 8.53], [1.353, 3.905775, 10.6625], [1.353, 2.343465, 8.53], [-0.0, 1.56231, 10.6625], [5.412, 4.686929, 8.53], [4.059, 3.905775, 10.6625], [4.059, 2.343465, 8.53], [2.706, 1.56231, 10.6625]]}, "relaxed_by_dft_angstrom": {"symbols": ["Ga", "Ru", "Ru", "Ru", "Ru", "Ru", "Ru", "Ru", "Ru", "Ru", "Ru", "Ru", "Ru", "Ru", "Ru", "Ru", "Ru", "Ru", "Ru", "Ru", "Ru", "Ru", "Ru", "Ru"], "cell": [[5.412, 0.0, 0.0], [2.706, 4.686929, 0.0], [-1.353, 0.781155, 12.795]], "positions": [[-0.006662, 0.003847, -0.033366], [6.776227, 3.912958, 2.184568], [1.335167, 2.353761, 0.047056], [5.411392, 1.548995, 2.184568], [2.699683, -0.029942, 0.047017], [4.047021, 3.912691, 2.187671], [4.081773, 2.363907, 0.047017], [2.707977, 1.561168, 2.141052], [2.707347, 4.686152, 4.277375], [1.354067, 3.907527, 6.40425], [1.353884, 2.342955, 4.273594], [-0.000984, 1.56051, 6.40425], [5.411497, 4.686437, 4.267448], [4.059927, 3.905239, 6.414124], [4.059175, 2.344147, 4.267448], [2.708594, 1.560812, 6.374997], [2.706304, 4.686754, 8.492817], [1.348788, 3.858648, 10.599895], [1.352953, 2.343492, 8.520167], [0.038707, 1.589521, 10.599895], [5.413573, 4.6898, 8.502664], [4.0685, 3.90029, 10.647948], [4.0573, 2.340668, 8.502664], [2.663793, 1.586678, 10.594883]]}}, {"cell": "close-packed stack, one Ga in layer 2 from a fault", "k_mesh": [17, 17, 6], "energy_eV": -139275.39996172866, "stress_GPa": [[0.8898, -0.0741, -0.056], [-0.0741, 0.8043, 0.0323], [-0.056, 0.0323, -5.1035]], "total_site_moment_bohr_magnetons": 0.0, "start_made_by": "the ideal lattice", "start_angstrom": {"symbols": ["Ru", "Ga", "Ru", "Ru", "Ru", "Ru", "Ru", "Ru", "Ru", "Ru", "Ru", "Ru", "Ru", "Ru", "Ru", "Ru", "Ru", "Ru", "Ru", "Ru", "Ru", "Ru", "Ru", "Ru"], "cell": [[5.412, 0.0, 0.0], [2.706, 4.686929, 0.0], [-1.353, 0.781155, 12.795]], "positions": [[0.0, 0.0, 0.0], [6.765, 3.905775, 2.1325], [1.353, 2.343465, 0.0], [5.412, 1.56231, 2.1325], [2.706, 0.0, 0.0], [4.059, 3.905775, 2.1325], [4.059, 2.343465, 0.0], [2.706, 1.56231, 2.1325], [2.706, 4.686929, 4.265], [1.353, 3.905775, 6.3975], [1.353, 2.343465, 4.265], [-0.0, 1.56231, 6.3975], [5.412, 4.686929, 4.265], [4.059, 3.905775, 6.3975], [4.059, 2.343465, 4.265], [2.706, 1.56231, 6.3975], [2.706, 4.686929, 8.53], [1.353, 3.905775, 10.6625], [1.353, 2.343465, 8.53], [-0.0, 1.56231, 10.6625], [5.412, 4.686929, 8.53], [4.059, 3.905775, 10.6625], [4.059, 2.343465, 8.53], [2.706, 1.56231, 10.6625]]}, "relaxed_by_dft_angstrom": {"symbols": ["Ru", "Ga", "Ru", "Ru", "Ru", "Ru", "Ru", "Ru", "Ru", "Ru", "Ru", "Ru", "Ru", "Ru", "Ru", "Ru", "Ru", "Ru", "Ru", "Ru", "Ru", "Ru", "Ru", "Ru"], "cell": [[5.412, 0.0, 0.0], [2.706, 4.686929, 0.0], [-1.353, 0.781155, 12.795]], "positions": [[0.035335, 0.027887, -0.001164], [6.765577, 3.905441, 2.12551], [1.346517, 2.298921, -0.001164], [5.392711, 1.573447, 2.164487], [2.664281, 0.024087, -0.004015], [4.060306, 3.882821, 2.163725], [4.065223, 2.339872, 0.060365], [2.726531, 1.572655, 2.163725], [2.706355, 4.686417, 4.293059], [1.354262, 3.905046, 6.378065], [1.353621, 2.343413, 4.293059], [-0.005605, 1.565546, 6.410313], [5.413045, 4.686326, 4.302639], [4.060066, 3.899766, 6.405608], [4.05966, 2.343084, 4.265466], [2.711737, 1.564391, 6.405608], [2.702604, 4.684964, 8.498474], [1.336606, 3.915239, 10.604204], [1.353004, 2.347388, 8.498474], [0.007529, 1.557963, 10.685509], [5.414239, 4.685637, 8.51159], [4.076694, 3.925159, 10.622467], [4.057643, 2.344248, 8.48153], [2.69806, 1.537295, 10.622467]]}}, {"cell": "close-packed stack, one Ga in layer 3 from a fault", "k_mesh": [17, 17, 6], "energy_eV": -139275.1584385448, "stress_GPa": [[0.7992, -0.007, 0.0401], [-0.007, 0.7911, -0.0232], [0.0401, -0.0232, -5.18]], "total_site_moment_bohr_magnetons": 0.0, "start_made_by": "the ideal lattice", "start_angstrom": {"symbols": ["Ru", "Ru", "Ru", "Ru", "Ru", "Ru", "Ru", "Ru", "Ga", "Ru", "Ru", "Ru", "Ru", "Ru", "Ru", "Ru", "Ru", "Ru", "Ru", "Ru", "Ru", "Ru", "Ru", "Ru"], "cell": [[5.412, 0.0, 0.0], [2.706, 4.686929, 0.0], [-1.353, 0.781155, 12.795]], "positions": [[0.0, 0.0, 0.0], [6.765, 3.905775, 2.1325], [1.353, 2.343465, 0.0], [5.412, 1.56231, 2.1325], [2.706, 0.0, 0.0], [4.059, 3.905775, 2.1325], [4.059, 2.343465, 0.0], [2.706, 1.56231, 2.1325], [2.706, 4.686929, 4.265], [1.353, 3.905775, 6.3975], [1.353, 2.343465, 4.265], [-0.0, 1.56231, 6.3975], [5.412, 4.686929, 4.265], [4.059, 3.905775, 6.3975], [4.059, 2.343465, 4.265], [2.706, 1.56231, 6.3975], [2.706, 4.686929, 8.53], [1.353, 3.905775, 10.6625], [1.353, 2.343465, 8.53], [-0.0, 1.56231, 10.6625], [5.412, 4.686929, 8.53], [4.059, 3.905775, 10.6625], [4.059, 2.343465, 8.53], [2.706, 1.56231, 10.6625]]}, "relaxed_by_dft_angstrom": {"symbols": ["Ru", "Ru", "Ru", "Ru", "Ru", "Ru", "Ru", "Ru", "Ga", "Ru", "Ru", "Ru", "Ru", "Ru", "Ru", "Ru", "Ru", "Ru", "Ru", "Ru", "Ru", "Ru", "Ru", "Ru"], "cell": [[5.412, 0.0, 0.0], [2.706, 4.686929, 0.0], [-1.353, 0.781155, 12.795]], "positions": [[0.009711, -0.005606, 0.045507], [6.774278, 3.9134, 2.136205], [1.331548, 2.35585, 0.032322], [5.410035, 1.550463, 2.136205], [2.697949, -0.025807, 0.034806], [4.050214, 3.910847, 2.133387], [4.077324, 2.363341, 0.034806], [2.706253, 1.562164, 2.170838], [2.705875, 4.687002, 4.285603], [1.351646, 3.907826, 6.424927], [1.367705, 2.334975, 4.260878], [-0.002453, 1.562457, 6.424927], [5.410799, 4.704041, 4.259854], [4.059755, 3.905339, 6.429216], [4.04358, 2.335949, 4.259854], [2.707726, 1.561314, 6.385443], [2.704303, 4.687909, 8.501699], [1.343527, 3.874166, 10.623663], [1.360419, 2.339182, 8.50369], [0.022637, 1.586319, 10.623663], [5.413658, 4.695269, 8.503925], [4.070237, 3.899287, 10.637003], [4.052607, 2.337859, 8.503925], [2.686667, 1.573472, 10.597656]]}}], "run_times": ["r²SCAN lattice constants in the DFT code (2 atoms): 54 s on 16 vCPUs (Intel Xeon).", "r²SCAN equation of state in the DFT code (2 atoms): 19 s on 16 vCPUs (AMD EPYC).", "vibrations with the learned potential PET-OMat (96 atoms): 56 s on 16 vCPUs (AMD EPYC).", "search for sites, and vibrations, with the learned potential PET-OMat (96 atoms): 69 s on 16 vCPUs (AMD EPYC).", "r²SCAN relaxation, 4 runs (24 to 96 atoms): 39 to 244 s each on 16 vCPUs (AMD EPYC, Intel Xeon).", "r²SCAN relaxation, 4 runs (24 atoms): 171 to 854 s each on 60 vCPUs (AMD EPYC).", "search for states of lower symmetry with the learned potential PET-OMat (24 atoms): 18 s on 16 vCPUs (Intel Xeon)."]}